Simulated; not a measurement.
{"property": "migration barrier, by several methods", "host": "Al2O3", "host_structure": "corundum", "defect": "interstitial W", "charge": 2, "unpaired_electrons": 2, "definition": "The highest point of the lowest path that was found on which the guest can travel without end in at least one direction, counted from the defect's lowest form (a form is a relaxed local minimum), at a fixed charge and spin. As for diffusion in equilibrium, the path needn't pass through that form, though a guest that starts there has to get out of it first. The guest may take a host atom's site while that atom stays beside it (within 3.3 Å for the lowest form, unless the path has a lower one, and about 4.7 Å on the way, or 0.3 Å more in the larger cell). It leaves out the energy to form the defect, and any trapping at others. That path is r²SCAN's, for travel along [0 0 1]. A rough first look in r²SCAN tried the charges +6, +5, +4, +3 and +2. This one was taken as the lowest of those over part of the gap. It needn't be the stable one at a given Fermi level.", "in_every_method": "The structures are r²SCAN's, in fixed supercells on the host's r²SCAN lattice, and the other methods' values are at those. A method shares the doubts of those that it builds on. There is no zero-point, thermal or spin–orbit term, and the two functionals have no added dispersion term. The number of unpaired electrons is held. A charged cell has a uniform background, and no correction, which would nearly cancel in a barrier.", "check_against_measurements": "The only measured barriers of interstitials in oxides were of H, Li and He in TiO₂, SnO₂ and In₂O₃. The methods agreed far better with each other than with those. The search can miss a lower form or path, which no later method would mend, and a measured barrier can include trapping or be along a harder direction.", "methods": [{"method": "r²SCAN", "program": "dft", "how": "Plane-wave PAW DFT, on the host's r²SCAN lattice, with the supercell fixed and all atoms free. Forms were relaxed from many starts and joined by climbing-image elastic bands, in r²SCAN at 420 eV, in 80 sites with one mean-value k-point. The search then went on from its low forms and hops in 270 sites with the Γ point. In all it took 276 relaxations and 272 bands in r²SCAN. r²SCAN's barrier is from single points on the deciding structures, at 520 eV with one mean-value k-point. Those runs were made earlier, and aren't among the times below.", "known_error": "It missed 5 measured barriers in oxides by 0.42 eV on average (at worst 1.16 too low).", "doubts": ["Some of these results are doubtful; see the notes after them."], "barrier_eV": 3.85, "notes_on_the_results": {"doubts": ["1 of the search's elastic bands or relaxations gave no result, which could hide a lower path."]}}, {"method": "HSE06", "program": "dft", "how": "r²SCAN's value, plus the change from r²SCAN to HSE06 in self-consistent single points, in 80 sites at 520 eV with one mean-value k-point.", "known_error": "It missed 5 measured barriers in oxides by 0.44 eV on average (at worst 1.17 too low).", "barrier_eV": 3.86}, {"method": "RPA+ on r²SCAN's orbitals", "program": "dft", "how": "r²SCAN's value, plus the change from r²SCAN to exact exchange with random-phase correlation and a local short-range correction, evaluated once on r²SCAN's orbitals. That is for the whole cell of 80 sites at 500 eV, without the cores' correlation, at the one k-point (½, ½, 0).", "known_error": "It missed 5 measured barriers in oxides by 0.47 eV on average (at worst 1.16 too low). Another k-point moved its change by up to 0.24 eV in a test with a small gap, and by 0.03 or less in four others.", "barrier_eV": 4.0, "each_run_with_its_scf": ["9.4 minutes on 32 vCPUs, with 18 GiB", "9.2 minutes on 32 vCPUs, with 18 GiB"]}, {"method": "RPA+ on HSE06's orbitals", "program": "dft", "how": "HSE06's value, plus the change from HSE06 to exact exchange with random-phase correlation and a local short-range correction, evaluated once on HSE06's orbitals. That is for the whole cell of 80 sites at 500 eV, without the cores' correlation, at the one k-point (½, ½, 0).", "known_error": "It missed 5 measured barriers in oxides by 0.47 eV on average (at worst 1.16 too low). Other k-points moved its change by up to 0.05 eV in five hops in Si and Ge.", "barrier_eV": 3.93, "each_run_with_its_scf": ["12.1 minutes on 32 vCPUs, with 27 GiB", "11.2 minutes on 32 vCPUs, with 27 GiB"]}, {"method": "CCSD(T) embedded in RPA+", "program": "dft", "how": "The value in RPA+ on HSE06's orbitals, plus the change when coupled cluster with singles, doubles and perturbative triples replaces it for a region around the defect, in the same cell and at the same k-point. It keeps about 8 to 11 virtual natural orbitals for each occupied one, with an MP2 correction for more. The rest of the crystal stays in RPA+.", "known_error": "It missed 5 measured barriers in oxides by 0.46 eV on average (at worst 1.13 too low). A larger region or more virtual orbitals moved it by up to 0.03 eV in five simple closed-shell hops.", "why_null": "It wasn't run, since a region of whole shells, with all the nearest neighbours of the atoms that change, would have over about 33 occupied orbitals, the limit that was set for these machines' memory.", "barrier_eV": null}], "structures": {"about": "r²SCAN's places in the smaller cell, in Å, of the atoms near the change, at the minimum and then at the saddle, where like atoms are paired by nearness. The saddle needn't lie beside the minimum, so the arrows needn't show a single hop, and an atom's periodic image may be nearer to the guest than the place that is shown.", "unit_cell_ang": [[4.759, 0.0, 0.0], [-2.379, 4.121, 0.0], [0.0, 0.0, 12.995]], "supercell_ang": [[4.759, 8.242, 0.0], [-4.759, 8.242, 0.0], [0.0, -5.495, 8.663]], "atoms": ["W 0.00 0.00 0.00 → 0.10 -0.17 -0.94", "Al 0.00 0.00 -2.31 → -2.37 1.40 -2.18", "O -1.78 -0.08 -1.09 → -1.92 0.12 -1.03", "O -0.72 1.30 -3.31 → -0.93 1.41 -3.32", "O -0.77 -1.27 -3.31 → -0.81 -1.32 -3.33", "O 1.48 -0.03 -3.31 → 1.50 -0.01 -3.27", "O -1.44 2.74 -1.09 → -1.61 2.69 -1.10", "O -3.11 2.86 -3.25 → -3.12 2.72 -3.25", "O -3.30 0.00 -3.24 → -3.21 0.09 -3.24", "O 0.95 -1.50 -1.08 → 1.12 -1.78 -1.10", "O -4.07 1.49 -1.08 → -3.97 1.46 -1.10", "O 0.82 1.58 -1.09 → 0.73 1.73 -1.07", "O -0.82 -1.57 1.09 → -0.73 -1.42 0.95", "O -0.96 1.50 1.09 → -0.93 1.46 1.18", "O 1.78 0.08 1.09 → 1.70 0.08 1.10", "Al -2.40 1.38 -4.10 → -2.37 1.40 -4.48", "Al 0.00 0.00 2.31 → 0.02 0.02 1.95", "Al -2.46 1.45 -0.24 → -2.43 1.42 0.16", "Al 0.00 0.00 -4.75 → -0.01 -0.02 -4.37", "Al 0.00 2.78 -2.41 → 0.05 2.76 -2.46", "Al -2.41 -1.39 -2.41 → -2.35 -1.44 -2.46", "Al 2.40 -1.39 -2.41 → 2.36 -1.35 -2.46", "Al -0.02 -2.86 -0.24 → -0.01 -2.89 -0.22", "Al -4.76 2.75 -2.42 → -4.84 2.77 -2.42", "Al -2.38 4.11 -1.92 → -2.38 4.22 -1.90", "Al 2.49 1.41 -0.24 → 2.39 1.38 -0.24", "Al -4.77 0.01 -1.92 → -4.83 -0.05 -1.91", "Al -2.49 -1.41 0.25 → -2.45 -1.36 0.24", "Al 0.02 2.86 0.25 → 0.03 2.81 0.28", "Al 2.46 -1.45 0.25 → 2.45 -1.46 0.28", "O 3.10 -0.12 -1.09 → 3.08 -0.13 -1.07", "O -1.65 -2.62 -1.09 → -1.66 -2.61 -1.09", "O -4.02 3.98 -1.08 → -4.03 3.93 -1.09", "O -0.94 4.12 -3.23 → -0.95 4.10 -3.25", "O -5.49 1.26 -3.25 → -5.47 1.25 -3.23", "O -3.10 0.12 1.09 → -3.11 0.10 1.20", "O 1.65 2.62 1.09 → 1.67 2.62 1.07", "O 1.44 -2.74 1.09 → 1.45 -2.79 1.14", "O -3.86 -1.38 -1.09 → -3.83 -1.36 -1.11", "Al 2.39 1.39 -4.10 → 2.37 1.36 -4.06"]}, "run_times": ["r²SCAN single point, in the DFT code, 2 runs (81 atoms): 9 to 11 s each on 16 vCPUs (AMD EPYC).", "HSE06 single point, in the DFT code, 2 runs (81 atoms): 30 to 50 s each on 16 vCPUs (AMD EPYC).", "RPA+ single point on r²SCAN's orbitals, in the DFT code, 2 runs (81 atoms): 555 to 570 s each on 32 vCPUs (AMD EPYC).", "RPA+ single point on HSE06's orbitals, in the DFT code, 2 runs (81 atoms): 674 to 725 s each on 32 vCPUs (AMD EPYC)."]}